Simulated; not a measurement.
{"formula": "La8Ir3", "space_group": "R-3", "property": "optical response and colour of a metal", "method": {"name": "r²SCAN", "program": "dft", "known_error": "In our tests on 21 metals, its reflectance near 633 nm missed the measured one by 4 percentage points in the median, but by 19 to 28 in copper, TiN and AuAl₂, and in an earlier test by 38 in VN."}, "notes": ["The spectrum is that of independent particles, without local fields or spin–orbit coupling. The free electrons' damping isn't calculated, but taken as 0.1 eV. The transitions between bands are smeared by 0.1 eV, and their lifetimes, which would smooth peaks and dips, are left out.", "A reflectance is a flat surface's at normal incidence, and the colour is that of its mirror reflection in daylight. They and ε are means over polarisations. The film is free-standing and has that mean ε, and the sunlight is AM1.5G. The sphere is far smaller than the wavelength, and a value for a range is a mean over photon energy. The dip is the lowest clear local minimum from 390 to 750 nm, and its place is only rough.", "r²SCAN misplaces the f levels of La, so the transitions from or to them are unreliable.", "The lowest plasmon is taken as the first energy at which ε₁ rises through zero with an ε₂ under 2, or under 5 if that zero is sharp. The strongest peak of energy loss can lie far higher. Over 8 eV ε₁ often grazes zero, so the plasmon can be many eV wide, and another zero could have counted. Its energy hasn't been tested against measurement."], "values": {"unscreened_plasma_energy_of_free_electrons_eV": 1.83, "least_unscreened_plasma_energy_over_polarisations_eV": 1.76, "polarisation_of_plasmon_and_onset": "none, as they are those of the mean ε", "lowest_plasmon_eV": 10.3, "interband_onset_eV": null, "reflectance_percent": {"450 nm": 41, "550 nm": 48, "633 nm": 56, "650 nm": 57}, "permittivity_at_633_nm": {"ε1": -4.6, "ε2": 16}, "dip_in_reflectance": {"wavelength_nm": 480, "reflectance_percent": 39}, "interband_ε2": {"0.5 eV": 67, "0.75 eV": 50, "1 eV": 36, "1.25 eV": 29, "1.5 eV": 24, "2 eV": 15, "3 eV": 12, "5 eV": 7.3}, "plasmonic_quality_−ε1/ε2_at_633_nm": 0.29, "colour_CIELAB": {"L*": 75, "a*": 5, "b*": 8, "C*": 10}, "sunlight_absorbed_by_an_opaque_piece_percent": 44, "daylight_through_a_10_nm_film_percent": 35, "width_of_hyperbolic_range_eV": 0.0, "absorption_of_a_small_sphere_in_water_um2_per_um3": {"400 to 700 nm": 19, "700 to 1350 nm": 5.6}, "mean_interband_ε2_from_800_to_2500_nm": 39}, "structure": {"cell": {"a": 10.136, "c": 12.306}, "sites": [["La", "6c", 0, 0, 0.1633], ["La", "18f", 0.0587, 0.2829, 0.612], ["Ir", "9d", 0.5, 0, 0.5]], "relaxed_in": "r²SCAN", "starting_structure": "a calculated one from the Alexandria database"}, "ground_state": {"method": "r²SCAN", "program": "dft", "energy_above_hull_meV_per_atom": 65, "magnetic_order": "none"}, "notes_on_the_results": {"notes": ["The free electrons' plasma energy is 1.83 eV (1.9 across c and 1.8 along c). The mean ε₁ first rises through zero at 0.58 eV, but with an ε₂ of 61 that is too damped to count as a plasmon. The lowest zero that is sharp, or has little loss, is the plasmon at 10.30 eV.", "Up to 8 eV, the mean ε₂ of the transitions between bands has a local peak of 13 at 3.6 eV. It is already over 1 at 0.3 eV, the lowest energy that is looked at, so no onset is given. A clear window, in which it stays under 1 just above the plasmon, is looked for only where the plasmon lies under 5 eV.", "At 633 nm, depending on the polarisation, it reflects 55% across c and 59% along c, a contrast of 4 points.", "Between 0.5 and 5 eV, a small sphere of it in water absorbs with its most prominent peak at 2.43 eV, where its cross-section for each volume is 23 μm² per μm³ and ε is −1.1 + 10i for the polarisation that absorbs most. By 5 eV that cross-section has risen further, to 72. The sphere's plasmon needs ε₁ near −3.5 and a small ε₂.", "From 0.37 eV to 0.87 eV, ε₁ is negative for one polarisation and positive for another, and that is the widest of several such stretches. But to count as hyperbolic it has to be larger in size than ε₂ in both, and no such range is 0.05 eV wide. Within that stretch it comes nearest at 0.46 eV, where ε is −6.2 + 77i across c and 6.1 + 73i along c."]}, "run_times": {"this_property": ["r²SCAN single point with independent-particle optics (11 atoms, 196 k-points, 98-point k-mesh for the optics, 279 bands, k·p interpolation between the k-points): 3.5 min on 4 vCPUs (AMD EPYC)."]}}